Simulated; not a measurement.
{"material": "P-6m2 WN(0001) on Fm-3m Co(111)", "family": "joints between two conductors", "design": {"substrate": "Co Fm-3m", "film": "WN", "fit": 1}, "method": "One abrupt interface between two stoichiometric slabs in vacuum, at 0 K, with the film strained to the substrate. Indices are on the axes of each space group's standard setting. Each crystal was relaxed beforehand in r²SCAN+rVV10 in VASP. The learned potential PET-MAD ranked its faces and endings, and with D3 chose the arrangement, and but for magnetic metals and some other magnets set the film's thinning and inner displacements and each slab's far face, which DFT holds as they are. r²SCAN+rVV10 in our DFT code (PAW, 480 eV, dipole correction) relaxed up to 6 Å on each side of the interface, and the same atoms of each slab alone, for up to three pairs of endings. The values are those of the pair with the highest work of separation less the cost of its two cuts, which is the potential's less what the bare slabs gain in DFT.", "check_against_measurements": {"summary": "The works were compared with published values for 30 pairs. The 6 pairs of solid elements, whose values rest on estimated surface energies, were 0.27 J/m² off (root mean square), but the 24 of a metal on a carbide, nitride or boride, mostly measured as liquid drops and then raised by 28% (the median by which the solid metals' calculated surface energies exceed their liquids' measured surface tensions), were 1.3 J/m² too high on average, and their differences hardly beat predicting none (1.15 against 1.26 J/m²). The work functions of 41 faces, nearly all of elements, were 0.31 eV off, and 0.11 eV too low on average. Works between other compounds, and the distance, are unchecked. About a fifth of the library was added after this comparison: most of its magnets, ordered alloys and semimetals, every crystal of over 24 atoms, and those with Pr, Nd or a noble gas.", "properties": {"work of separation": {"bar": "missed, with an error in a change of 1.18 J/m², against a bar of 0.45 and 1.44 for predicting no change", "least_change_taken_as_resolved": "1.45 J/m²"}, "contact potential": {"bar": "missed, with an error in a change of 0.41 eV, against a bar of 0.30 and 0.82 for predicting no change", "least_change_taken_as_resolved": "0.45 eV"}}}, "warnings": ["Nothing tests how far the two crystals would react in time, or whether this interface could be grown. Other faces, endings or oxygen contents can give very different values."], "substrate": {"formula": "Co", "space_group": "Fm-3m", "lattice_lengths_A": [3.502, 3.502, 3.502], "face": "(111)", "cells_in_the_ending": 1, "outer_planes_before_relaxing": "Co, Co at 2.0 Å", "bare_work_function_eV": 5.19}, "film": {"formula": "WN", "space_group": "P-6m2", "lattice_lengths_A": [2.845, 2.845, 2.888], "face": "(0001)", "cells_in_the_ending": 1, "outer_planes_before_relaxing": "W, N at 1.4 Å, W at 2.9 Å", "on_the_relaxed_bare_face": "each element's outermost atom lies at a depth of 0.0 Å for W and 1.4 Å for N", "note": "The lattice lengths are the unstrained crystal's, and the bare levels the strained film's.", "bare_work_function_eV": 5.26}, "fit": "3 cells of WN(0001) on 4 of Co(111), with [1-100] along [10-1], in 21.2 Å² and 48 atoms; the film is strained by +0.5% and +0.5% in the plane and −0.2% along its normal", "values": {"work_of_separation_J_per_m2": 5.86, "shortest_distance_across_A": 2.42, "contact_potential_eV": 0.07}, "standard_errors": {}, "definitions": {"work_of_separation_J_per_m2": "The energy to part the interface into two relaxed slabs, with the film still strained.", "shortest_distance_across_A": "The shortest distance between an atom of the substrate and one of the film.", "contact_potential_eV": "The film's work function less the substrate's, on the bare faces that join."}, "search": ["the learned potential PET-MAD, with D3's dispersion, relaxed 32 placings of 2 pairs of endings, and has a work of separation of 5.84 J/m² for this one", "WN ends, before relaxing and in one cell of its face, in W, N at 1.4 Å, W at 2.9 Å", "the potential has no spin, and was given Ni in place of Co", "in the search, ferromagnetic Co kept its bulk's structure throughout"], "other_endings": [], "bonding": "shortest distance across 2.42 Å (W–Co, the film's atom first); contacts within 1.17 times their covalent radii and 0.7 Å of both atoms' shortest: W–Co 56.5 per nm² at 2.42–3.04 Å", "structure": {"cell_A": [[4.953, 0.0, 0.0], [-2.476, 4.289, 0.0], [0.0, 0.0, 35.84]], "symbols": "Co Co Co Co Co Co Co Co Co Co Co Co Co Co Co Co Co Co Co Co Co Co Co Co N W N W N W N W N W N W N W N W N W N W N W N W", "substrate_atoms": 24, "positions_from_the_learned_potential_A": [[1.24, 0.71, 6.92], [0.0, 1.43, 8.94], [0.0, 0.0, 10.96], [1.24, 0.71, 12.98], [-0.0, 1.43, 15.01], [0.0, 0.0, 17.03], [-0.0, 2.86, 6.92], [-1.24, 3.57, 8.94], [-1.24, 2.14, 10.96], [-0.0, 2.86, 12.98], [-1.24, 3.57, 15.01], [-1.24, 2.14, 17.03], [3.71, 0.71, 6.92], [2.48, 1.43, 8.94], [2.48, -0.0, 10.96], [3.71, 0.71, 12.98], [2.48, 1.43, 15.01], [2.48, -0.0, 17.03], [2.48, 2.86, 6.92], [1.24, 3.57, 8.94], [1.24, 2.14, 10.96], [2.48, 2.86, 12.98], [1.24, 3.57, 15.01], [1.24, 2.14, 17.03], [-0.44, 2.14, 28.92], [0.39, 3.57, 27.8], [-0.44, 2.14, 26.26], [0.38, 3.57, 24.9], [-0.44, 2.14, 23.48], [0.4, 3.56, 22.03], [-0.45, 2.14, 20.68], [0.44, 3.48, 19.17], [2.04, 3.57, 28.92], [0.39, 0.71, 27.8], [2.04, 3.57, 26.26], [0.38, 0.71, 24.9], [2.04, 3.57, 23.48], [0.4, 0.71, 22.03], [2.06, 3.58, 20.67], [0.45, 0.78, 19.17], [2.04, 0.71, 28.92], [2.86, 2.14, 27.8], [2.04, 0.71, 26.26], [2.86, 2.14, 24.9], [2.04, 0.71, 23.48], [2.87, 2.13, 22.03], [2.06, 0.69, 20.67], [2.79, 2.13, 19.17]], "relaxed_positions_A": [[1.24, 0.71, 6.92], [0.0, 1.43, 8.94], [0.0, 0.0, 10.96], [1.24, 0.71, 12.98], [0.02, 1.39, 15.0], [-0.06, -0.12, 17.0], [0.0, 2.86, 6.92], [-1.24, 3.57, 8.94], [-1.24, 2.14, 10.96], [-0.0, 2.86, 12.98], [-1.24, 3.57, 15.01], [-1.11, 2.15, 17.01], [3.71, 0.71, 6.92], [2.48, 1.43, 8.94], [2.48, 0.0, 10.96], [3.71, 0.71, 12.97], [2.5, 1.47, 14.99], [2.41, 0.1, 17.0], [2.48, 2.86, 6.92], [1.24, 3.57, 8.94], [1.24, 2.14, 10.96], [2.47, 2.86, 12.98], [1.2, 3.57, 14.99], [1.23, 2.14, 16.99], [-0.43, 2.14, 28.96], [0.4, 3.57, 27.83], [-0.43, 2.14, 26.29], [0.4, 3.57, 24.93], [-0.43, 2.14, 23.51], [0.39, 3.56, 22.06], [-0.44, 2.14, 20.68], [0.43, 3.51, 19.19], [2.05, 3.57, 28.96], [0.4, 0.71, 27.83], [2.05, 3.57, 26.29], [0.4, 0.71, 24.93], [2.04, 3.56, 23.5], [0.4, 0.71, 22.07], [2.05, 3.58, 20.68], [0.43, 0.76, 19.2], [2.05, 0.71, 28.96], [2.88, 2.14, 27.83], [2.05, 0.71, 26.29], [2.87, 2.14, 24.93], [2.05, 0.71, 23.51], [2.87, 2.13, 22.06], [2.05, 0.7, 20.68], [2.81, 2.14, 19.2]], "largest_force_eV_per_A": 0.03}, "run_times": ["structure search with the learned potential PET-MAD and D3 (48 atoms): 125 s on 16 vCPUs (AMD EPYC).", "r²SCAN+rVV10 relaxation of a slab in our DFT code, 3 runs (24 to 48 atoms): 33 to 341 s each on 16 vCPUs (AMD EPYC, Intel Xeon).", "r²SCAN+rVV10 single point of a slab in our DFT code, 3 runs (24 to 48 atoms): 18 to 317 s each on 16 vCPUs (AMD EPYC)."]}